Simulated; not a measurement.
{"film": "borophosphosilicate glass with three B and two P to 14 Si", "guest": "Ti", "method": "Plane-wave PAW DFT in our DFT code, at Γ, in fixed periodic cells with one added atom of the guest. Many starts were proposed by a learned potential, and r²SCAN found every structure here, with a cutoff of 330 eV, coarse grids and a held total spin. Energies are single points at those structures, with a free spin and the program's search for lower electronic states, in r²SCAN, r²SCAN+rVV10 and PBEsol at 570 eV, and in HSE06 and DD-PBE0 at 510 eV. (The cutoffs are smooth, and the program's warnings quote their upper ends, 10% higher.) Another method may prefer another site, spin or path than r²SCAN's. DD-PBE0 is PBE0 with 1/ε∞ of exact exchange, here 0.46. A full shell with a wide gap was tested for a magnetic state only in r²SCAN. There is no spin–orbit coupling, and no thermal or zero-point term. A cell's highest filled and lowest empty Kohn–Sham levels are given where they lie at the guest, shifted for its images, which can put them outside the gap.", "cells": "The film is modelled by 5 periodic cells, with no surface, which were chosen from 12 for a low energy and a wide gap. Each was built from chosen groups, with no dangling bond, by Wooten, Winer and Weaire's bond switching on our own rough springs, at a chosen 2.18 g/cm³, so its chemistry is assumed, and a deposited film has more defects. The learned potential PET-MAD-S 1.6 then relaxed each, with or without a brief anneal, and kept whichever of 40 or more local disturbances lowered it, and r²SCAN+rVV10 relaxed it to zero stress. This record uses 2 of them.", "check_against_measurements": "We found no measured energy of solution or charge level to check these against. Ten ions' bonds in silica, two silicate glasses and As₂Se₃ were a mean of 3.7% from those in X-ray absorption, and mostly too long, which missed our mark of 3%. The measured ions have compensating charges nearby, which these lack, and six are in a glass of another composition.", "known_errors": "Cells scatter by a median 0.14 eV, and in 10 trials another seed's first search moved the stablest energy by a mean of 0.15 eV (each about 6% of a typical one), and at worst by 0.65 eV. In cells four times as large, 9 energies at charge +1 moved by a mean of 0.02 eV (about 1%), 16 at +2 by 0.10 eV (2%), and 10 at higher charges by 0.25 eV (5%), and at worst by 0.53 eV. About a tenth of charged sites have a potential that is centred away from the guest, and can be further off. VASP's r²SCAN, at the same structures, differed from 21 energies of solution by a mean of 0.04 eV (1.5%). A search twice as hard found a site over 0.1 eV lower for 16 of 81 charges, and ended that much higher for 3. Real films have rarer and deeper sites, and other defects, than a few small cells do, and their density may differ.", "film_alone": {"atoms_in_a_cell": {"Si": 28, "B": 6, "P": 4, "O": 75}, "density_g_per_cm3": 2.26, "r²SCAN_permittivity_at_Γ_as_a_median_of_three_cells": {"static": 3.95, "optical": 2.19}, "gap_at_Γ_eV": {"r²SCAN": 5.89, "r²SCAN+rVV10": 5.76, "PBEsol": 5.25, "HSE06": 7.01, "DD-PBE0": 9.91}}, "definitions": "An energy of solution is that of moving one atom from its own crystal (hcp Ti, relaxed in each semilocal method on a dense mesh), or from the vacuum, to the lowest site found in a cell. Any electrons go to or from the middle of that method's gap. A real contact sets another Fermi level, and each eV higher adds the charge × 1 eV, so a negative energy needn't mean that the metal dissolves. A charge is the whole cell's, and needn't be the guest's oxidation state. Its images are corrected by Kumagai and Oba's scheme. Charges from 0 to +3 were tried. A learned potential relaxed over 100 starts in a cell, in its voids and its bonds, and at each charge r²SCAN relaxed the lowest few and some others. The guest replaces no atom, so a slow reaction with the film could end lower. A charge has values only if r²SCAN leaves no loose electron, hole or spin in the film in at least half of the cells, though the film's own bonds may take up or give a pair of electrons. A level under 0 or over the gap lies in a band. Two of the film's atoms count as bonded up to 0.33 Å over their covalent radii's sum, unless both are Si, Ge, B or P and they share two or more N, O or C neighbours. A bond is listed as broken or made only if their distance also changes by over 0.5 Å, and a metal's contacts with metals, Si or Ge aren't listed.", "stablest_charge_at_mid-gap": {"r²SCAN": "0", "r²SCAN+rVV10": "0", "PBEsol": "0", "HSE06": "+1", "DD-PBE0": "+2"}, "its_mean_energy_of_solution_eV": {"from_its_crystal": {"r²SCAN": -1.09, "r²SCAN+rVV10": -1.19, "PBEsol": -0.67}, "from_the_free_atom": {"r²SCAN": -5.73, "r²SCAN+rVV10": -6.07, "PBEsol": -6.5, "HSE06": -5.09, "DD-PBE0": -5.47}}, "references'_moments_μB": {"the_free_atom": {"r²SCAN": 4.0, "r²SCAN+rVV10": 4.0, "PBEsol": 4.0, "HSE06": 2.0, "DD-PBE0": 2.0}}, "mean_charge_levels_over_the_valence_edge_eV": {"r²SCAN": {"+3/+2": 1.04, "+2/+1": 1.61, "+1/0": 2.74}, "r²SCAN+rVV10": {"+3/+2": 1.08, "+2/+1": 1.57, "+1/0": 2.73}, "PBEsol": {"+3/+1": 0.99, "+1/0": 2.51}, "HSE06": {"+3/+2": 1.67, "+2/+1": 3.09, "+1/0": 3.67}, "DD-PBE0": {"+3/+2": 3.12, "+2/0": 5.68}}, "methods_agree_on": {"the_stablest_charge": false, "the_sign_from_its_crystal": true, "the_sign_from_the_free_atom": true}, "by_charge": {"0": {"mean_from_its_crystal_eV": {"r²SCAN": -1.09, "r²SCAN+rVV10": -1.19, "PBEsol": -0.67}, "mean_from_the_free_atom_eV": {"r²SCAN": -5.73, "r²SCAN+rVV10": -6.07, "PBEsol": -6.5, "HSE06": -4.93, "DD-PBE0": -4.03}, "r²SCAN_lowest_sites": {"cell 1": {"from_its_crystal_eV": -0.88, "film's_bonds_changed": {"broken": {"P–O": 3}}, "neighbours_Å": "O 1.79, O 1.79, O 1.80, O 1.84", "guest's_Bader_charge_e": 2.31, "cell's_moment_μB": 2.0, "guest's_Hirshfeld_moment_μB": 0.14, "highest_filled_level": {"over_the_film's_valence_edge_eV": 2.32, "share_on_the_guest": 0.05}, "lowest_empty_level": {"over_the_film's_valence_edge_eV": 4.25, "share_on_the_guest": 0.22}, "atoms_within_3.6_Å_of_the_guest_xyz": "O 0.33 -0.81 1.56; O -1.20 1.28 0.35; O 1.51 0.73 -0.66; O -0.70 -1.32 -1.07; P -1.88 -2.19 -0.37; B -2.32 1.98 0.08; Si 2.37 2.05 -0.35; Si 0.71 -1.34 3.02; O 1.95 2.62 1.09; O -2.99 1.67 -1.08"}, "cell 2": {"from_its_crystal_eV": -1.3, "film's_bonds_changed": {"broken": {"Si–O": 4, "P–O": 2}, "made": {"Si–O": 4}}, "neighbours_Å": "O 1.78, O 1.81, O 1.82, O 1.88, O 2.47", "guest's_Bader_charge_e": 2.35, "cell's_moment_μB": 0, "lowest_empty_level": {"over_the_film's_valence_edge_eV": 3.93, "share_on_the_guest": 0.75}, "atoms_within_3.6_Å_of_the_guest_xyz": "O -1.13 1.02 0.93; O 1.13 1.21 -0.74; O -0.94 -0.46 -1.49; O -0.06 -1.58 1.01; O 1.55 0.56 1.85; B -0.74 -0.52 -2.83; O 1.65 -2.09 -1.36; B 2.41 -0.55 1.75; O 2.89 -0.79 0.50; P -2.18 2.20 0.62; Si -1.23 -2.50 1.63; Si 2.38 2.12 -1.15; O 0.40 -0.02 -3.41"}}}, "+1": {"mean_from_its_crystal_eV": {"r²SCAN": -0.89, "r²SCAN+rVV10": -1.04, "PBEsol": -0.56}, "mean_from_the_free_atom_eV": {"r²SCAN": -5.53, "r²SCAN+rVV10": -5.91, "PBEsol": -6.38, "HSE06": -5.09, "DD-PBE0": -4.57}, "r²SCAN_lowest_sites": {"cell 1": {"from_its_crystal_eV": -0.87, "charge_correction_in_that_eV": 0.41, "film's_bonds_changed": {"broken": {"P–O": 3}, "made": {"P–O": 1}}, "neighbours_Å": "O 1.78, O 1.80, O 1.82, O 1.93, O 2.83", "guest's_Bader_charge_e": 2.33, "cell's_moment_μB": 1.0, "guest's_Hirshfeld_moment_μB": 0.1, "highest_filled_level": {"over_the_film's_valence_edge_eV": 1.53, "share_on_the_guest": 0.08}, "lowest_empty_level": {"over_the_film's_valence_edge_eV": 3.09, "share_on_the_guest": 0.55}, "atoms_within_3.6_Å_of_the_guest_xyz": "O -1.78 0.13 0.03; O 0.26 1.57 0.85; O 0.66 0.15 -1.69; O 0.64 -1.33 1.24; O -0.61 -2.42 -1.32; Si 1.47 2.27 1.65; Si -3.04 0.66 0.91; Si 0.34 -0.03 -3.27; O 2.76 1.40 1.25; P 0.61 -1.86 2.73"}, "cell 2": {"from_its_crystal_eV": -0.91, "charge_correction_in_that_eV": 0.45, "film's_bonds_changed": {"broken": {"P–O": 3}, "made": {"P–O": 1}}, "neighbours_Å": "O 1.78, O 1.79, O 1.80, O 1.87", "guest's_Bader_charge_e": 2.32, "cell's_moment_μB": 1.0, "guest's_Hirshfeld_moment_μB": 0.1, "highest_filled_level": {"over_the_film's_valence_edge_eV": 1.37, "share_on_the_guest": 0.08}, "lowest_empty_level": {"over_the_film's_valence_edge_eV": 3.02, "share_on_the_guest": 0.61}, "atoms_within_3.6_Å_of_the_guest_xyz": "O 1.16 -1.28 -0.44; O 1.10 1.36 0.37; O -1.20 0.32 -1.31; O -0.73 -1.01 1.40; P -0.49 -2.56 1.59; Si 2.70 1.58 0.55; Si -2.35 -0.53 -2.07; O -1.06 -3.13 0.01; Si 1.94 -2.34 -1.34; O 3.54 0.24 0.13"}}}, "+2": {"mean_from_its_crystal_eV": {"r²SCAN": 0.45, "r²SCAN+rVV10": 0.28, "PBEsol": 1.37}, "mean_from_the_free_atom_eV": {"r²SCAN": -4.2, "r²SCAN+rVV10": -4.6, "PBEsol": -4.46, "HSE06": -4.67, "DD-PBE0": -5.47}, "r²SCAN_lowest_sites": {"cell 1": {"from_its_crystal_eV": 0.21, "charge_correction_in_that_eV": 1.63, "film's_bonds_changed": "none", "neighbours_Å": "O 2.07, O 2.07, O 2.29, O 2.44, O 2.44, O 2.64", "guest's_Bader_charge_e": 1.65, "cell's_moment_μB": 2.0, "guest's_Hirshfeld_moment_μB": 1.77, "highest_filled_level": {"over_the_film's_valence_edge_eV": 1.53, "share_on_the_guest": 0.84}, "lowest_empty_level": {"over_the_film's_valence_edge_eV": 3.42, "share_on_the_guest": 0.79}, "atoms_within_3.6_Å_of_the_guest_xyz": "O -1.00 1.55 -0.93; O -0.06 -1.45 1.47; O -0.18 -1.44 -1.78; O 2.13 1.16 0.24; O 2.00 -1.21 -0.69; O -2.32 -1.20 -0.42; Si -1.81 -1.46 -1.96; Si 1.39 -1.77 -2.09; Si 3.08 -0.16 -0.07; P -0.28 -2.93 1.50; P -1.56 2.66 -1.76"}, "cell 2": {"from_its_crystal_eV": 0.68, "charge_correction_in_that_eV": 1.69, "film's_bonds_changed": "none", "neighbours_Å": "O 2.10, O 2.10, O 2.21, O 2.68, O 2.73", "guest's_Bader_charge_e": 1.64, "cell's_moment_μB": 2.0, "guest's_Hirshfeld_moment_μB": 1.82, "highest_filled_level": {"over_the_film's_valence_edge_eV": 1.0, "share_on_the_guest": 0.87}, "lowest_empty_level": {"over_the_film's_valence_edge_eV": 2.56, "share_on_the_guest": 0.86}, "atoms_within_3.6_Å_of_the_guest_xyz": "O 0.12 1.96 -0.74; O -0.11 -0.82 -1.93; O -1.95 -0.80 0.66; O -0.36 0.83 2.53; O 1.10 -1.21 2.19; O 1.87 1.18 -2.23; P 0.89 2.36 -1.97; Si -3.17 0.37 0.76; Si 0.01 -0.59 3.26; O -1.01 -3.20 0.21; Si -2.38 -2.37 0.29; P 0.49 -1.61 -3.06; O -2.64 1.59 1.66"}}}, "+3": {"mean_from_its_crystal_eV": {"r²SCAN": 2.36, "r²SCAN+rVV10": 2.08, "PBEsol": 2.71}, "mean_from_the_free_atom_eV": {"r²SCAN": -2.29, "r²SCAN+rVV10": -2.79, "PBEsol": -3.12, "HSE06": -2.84, "DD-PBE0": -3.63}, "r²SCAN_lowest_sites": {"cell 1": {"from_its_crystal_eV": 2.08, "charge_correction_in_that_eV": 3.5, "film's_bonds_changed": {"broken": {"Si–O": 1}, "made": {"Si–O": 1}}, "neighbours_Å": "O 1.89, O 2.14, O 2.14, O 2.18, O 2.19, O 2.22", "guest's_Bader_charge_e": 2.1, "cell's_moment_μB": 1.0, "guest's_Hirshfeld_moment_μB": 0.92, "highest_filled_level": {"over_the_film's_valence_edge_eV": -0.96, "share_on_the_guest": 0.83}, "lowest_empty_level": {"over_the_film's_valence_edge_eV": 0.32, "share_on_the_guest": 0.79}, "atoms_within_3.6_Å_of_the_guest_xyz": "O -1.28 1.35 -0.31; O -0.47 -1.80 -1.06; O -0.33 -1.32 1.65; O 1.69 0.89 1.06; O 0.93 0.50 -1.92; O 1.71 -1.42 -0.01; Si 1.09 -2.31 -1.27; Si 2.65 -0.50 1.01; Si -2.16 -1.84 -1.24; O -2.78 -1.50 0.22; P -1.91 2.50 -1.12; O -2.40 -0.62 -2.26; O 0.84 3.32 0.35; P 1.90 -0.15 -2.87; Si 2.05 2.56 1.12; P -0.51 -2.75 2.10"}, "cell 2": {"from_its_crystal_eV": 2.63, "charge_correction_in_that_eV": 3.47, "film's_bonds_changed": {"broken": {"Si–O": 1}, "made": {"Si–O": 1}}, "neighbours_Å": "O 1.81, O 1.97, O 2.11, O 2.14, O 2.20, O 2.34", "guest's_Bader_charge_e": 2.07, "cell's_moment_μB": 1.0, "guest's_Hirshfeld_moment_μB": 0.89, "highest_filled_level": {"over_the_film's_valence_edge_eV": -0.11, "share_on_the_guest": 0.82}, "lowest_empty_level": {"over_the_film's_valence_edge_eV": 1.33, "share_on_the_guest": 0.79}, "atoms_within_3.6_Å_of_the_guest_xyz": "O -1.25 -1.28 -0.30; O 1.55 -1.06 -0.60; O -1.50 1.20 0.88; O 1.35 1.61 0.41; O -0.78 1.50 -1.41; O -0.27 -0.60 2.24; Si -1.43 0.62 2.39; Si -1.86 2.19 -0.38; P 2.34 2.18 -0.56; P 2.13 -1.82 -1.74; Si 0.25 2.07 -2.59; Si -2.61 -2.18 -0.34; O 0.79 0.73 -3.28"}}}}, "doubts": ["Some of these results are doubtful; see the notes after them."], "notes_on_the_results": {"doubts": ["No lower charge than the stablest was tried."]}, "run_times": ["the guest's starting places, by geometry alone, 2 runs: 9 to 12 s each on 4 vCPUs (AMD EPYC 9755).", "relaxations with a learned potential, and not DFT, 16 runs (114 atoms): 6 to 23 s each on one shared H100.", "relaxations at each charge, in r²SCAN at the searches' cutoff, in our DFT code, 2 runs (114 atoms): 279 to 328 s each on one H100.", "single points in r²SCAN, then r²SCAN+rVV10, then PBEsol, with the search for lower states, in our DFT code, 10 runs (113 to 114 atoms): 68 to 595 s each on 8 vCPUs (AMD EPYC, AMD EPYC 9755, Intel Xeon).", "single points in HSE06, then DD-PBE0, with the search for lower states, in our DFT code, 2 runs (113 atoms): 15 to 17 s each on one H200.", "single points in HSE06, then DD-PBE0, with the search for lower states, in our DFT code, 8 runs (114 atoms): 26 to 51 s each on one H100.", "relaxations of the film with the guest taken out, in r²SCAN at the searches' cutoff, in our DFT code, 2 runs (113 atoms): 660 to 953 s each on 4 vCPUs (AMD EPYC 9755).", "single points in r²SCAN, with the search for lower states, in our DFT code, 2 runs (113 atoms): 114 to 120 s each on 8 vCPUs (AMD EPYC 9755).", "relaxations at each charge, in r²SCAN at the searches' cutoff, in our DFT code (114 atoms): 918 s on 4 vCPUs (AMD EPYC 9755).", "the free atom in r²SCAN, in our DFT code (1 atoms): 245 s on 8 vCPUs (AMD EPYC).", "the free atom in r²SCAN+rVV10, in our DFT code (1 atoms): 95 s on 8 vCPUs (AMD EPYC).", "the free atom in PBEsol, in our DFT code (1 atoms): 60 s on 8 vCPUs (AMD EPYC).", "the free atom in HSE06, in our DFT code (1 atoms): 80 s on 8 vCPUs (AMD EPYC).", "the free atom in DD-PBE0, in our DFT code (1 atoms): 301 s on 8 vCPUs (AMD EPYC 9755).", "the guest's own crystal, relaxed in r²SCAN, in our DFT code (2 atoms): 14 s on 8 vCPUs (AMD EPYC).", "the guest's own crystal, relaxed in r²SCAN+rVV10, in our DFT code (2 atoms): 18 s on 8 vCPUs (AMD EPYC).", "the guest's own crystal, relaxed in PBEsol, in our DFT code (2 atoms): 10 s on 8 vCPUs (AMD EPYC)."]}